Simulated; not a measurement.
{"formula": "Ni2P2O7", "space_group": "C2/m", "property": "orbital make-up of the electronic states", "method": {"name": "r²SCAN+U (U = 2.4 eV on Ni), with Löwdin's projections of the states", "program": "our DFT code", "known_error": "In our tests on eleven compounds of Cr to Ni, VASP's U, which acts on other orbitals than our DFT code's, gave the d states 1 to 9 points more of the valence edge, in one made the lowest empty state another band's, and moved the d states' centre up by up to 0.4 eV and the anion's p down by up to 0.6 in the five where those were compared, while another choice of orbitals often changes a share by 10 to 60% of itself."}, "notes": ["Our DFT code projects the states on free atoms' orbitals, made orthogonal by Löwdin's method, and our own script averages over energy, so counts and shares are approximate.", "A shell's centre is the mean energy of the middle 80% of its filled states, over all its element's atoms, and its marks are the means around their 10% and 90% points. Its count includes its share of the bonds, so a formally empty shell has one too.", "Energies are from the valence-band top, and states are counted down to −12 eV. A shell may have gaps between its marks, so its centre is a mean and needn't be a level. Weight in a distant band can pull a mark far out, and the centre too.", "The U lowers the filled states of the shell that it acts on and raises the empty ones, so these figures depend on its size.", "The shares of the highest filled and the lowest empty state are means over any states that are degenerate with them. Those within 0.3 eV can differ, since a flatter band nearby can outweigh that state.", "The rest of the states lies in shells that aren't named, such as most elements' outer s, or in no orbital, as between the atoms. Most metals' empty p shells aren't projected on, so their neighbours' counts and shares take in part of that weight.", "The remaining notes are on the crystal's structure and ground state.", "A real form can lie above another if it is made at high pressure or temperature. DFT can also misrank two forms, as r²SCAN puts rutile above anatase, and hcp Co above bcc.", "In our tests on oxides of divalent Mn or Ni, the gap in r²SCAN with a U was mostly too narrow, by up to 1.8 eV.", "r²SCAN+U can choose the wrong magnetic order, or give one to a crystal that really has none."], "caution": "Some of these results are doubtful; see the notes after them.", "structure": {"cell": {"a": 6.434, "b": 8.254, "c": 4.472, "beta": 102.87}, "sites": [["Ni", "4g", 0, 0.3135, 0], ["P", "4i", 0.2206, 0, 0.4079], ["O", "2c", 0, 0, 0.5], ["O", "4i", 0.3796, 0, 0.7171], ["O", "8j", 0.2298, 0.154, 0.2234]], "relaxed_in": "r²SCAN+U (U = 2.4 eV on Ni)", "starting_structure": "a calculated one from the Materials Project"}, "values": {"filled_shells": {"Ni 3d": {"electrons_per_atom": 8.2, "centre_eV": -2.4, "lower_mark_eV": -5.1, "upper_mark_eV": -0.8}, "P 3p": {"electrons_per_atom": 1.1, "centre_eV": -5.93, "lower_mark_eV": -10.1, "upper_mark_eV": -2.4}, "O 2p": {"electrons_per_atom": 5.1, "centre_eV": -3.37, "lower_mark_eV": -7.3, "upper_mark_eV": -0.6}}, "shares_within_0.3_eV_of_the_valence_band_top_percent": {"O 2p": 75, "Ni 3d": 23, "the rest": 1}, "shares_within_0.3_eV_of_the_conduction_band_bottom_percent": {"Ni 3d": 88, "O 2p": 7, "P 3p": 1, "the rest": 3}, "shares_of_the_highest_filled_state_percent": {"O 2p": 74, "Ni 3d": 25, "the rest": 1}, "shares_of_the_lowest_empty_state_percent": {"Ni 3d": 89, "O 2p": 4, "P 3p": 2, "the rest": 5}}, "ground_state": {"method": "r²SCAN+U", "program": "our DFT code", "energy_above_hull_meV_per_atom": 10, "magnetic_order": "antiferromagnetic"}, "notes_on_the_results": {"notes": ["What a shell has below the lowest energy that is counted, as in the 2s bands of N, O and F, is left out, so its count can be short. That limit may run through a band here, so the marks and centres of P 3p may depend on it.", "The remaining notes are on the crystal's structure and ground state.", "The crystal lies 10 meV per atom above another structure of this formula, a measured one (COD 1007247) in space group P2_1/c."]}, "run_times": {"this_property": ["Our DFT code, r²SCAN+U single point with density of states (22 atoms, 72 k-points, 819-point k-mesh for the density of states, spin-polarised): 44 s on 16 vCPUs (AMD EPYC)."]}}